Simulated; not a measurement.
{"formula": "Mo2Ni5Pt2", "space_group": "C2/m", "property": "optical response and colour of a metal", "method": {"name": "r²SCAN", "program": "dft", "known_error": "In our tests on 21 metals, its reflectance near 633 nm missed the measured one by 4 percentage points in the median, but by 19 to 28 in copper, TiN and AuAl₂, and in an earlier test by 38 in VN."}, "notes": ["The spectrum is that of independent particles, without local fields or spin–orbit coupling. The free electrons' damping isn't calculated, but taken as 0.1 eV. The transitions between bands are smeared by 0.1 eV, and their lifetimes, which would smooth peaks and dips, are left out.", "A reflectance is a flat surface's at normal incidence, and the colour is that of its mirror reflection in daylight. They and ε are means over polarisations. The film is free-standing and has that mean ε, and the sunlight is AM1.5G. The sphere is far smaller than the wavelength, and a value for a range is a mean over photon energy.", "The lowest plasmon is taken as the first energy at which ε₁ rises through zero with an ε₂ under 2, or under 5 if that zero is sharp. The strongest peak of energy loss can lie far higher. Over 8 eV ε₁ often grazes zero, so the plasmon can be many eV wide, and another zero could have counted. Its energy hasn't been tested against measurement."], "structure": {"cell": {"a": 11.074, "b": 3.718, "c": 5.849, "beta": 108.95}, "sites": [["Mo", "4i", 0.4362, 0, 0.6791], ["Ni", "2a", 0, 0, 0], ["Ni", "4i", 0.2173, 0, 0.3305], ["Ni", "4i", 0.3375, 0, 0.9922], ["Pt", "4i", 0.1149, 0, 0.6755]], "relaxed_in": "r²SCAN", "starting_structure": "a calculated one from the Alexandria database"}, "values": {"unscreened_plasma_energy_of_free_electrons_eV": 2.91, "least_unscreened_plasma_energy_over_polarisations_eV": 2.29, "polarisation_of_plasmon_and_onset": "in the direction in which the crystal conducts best", "lowest_plasmon_eV": 21.59, "interband_onset_eV": null, "reflectance_percent": {"450 nm": 67, "550 nm": 69, "633 nm": 68, "650 nm": 67}, "permittivity_at_633_nm": {"ε1": -4.5, "ε2": 47}, "interband_ε2": {"0.5 eV": 120, "0.75 eV": 81, "1 eV": 55, "1.25 eV": 54, "1.5 eV": 50, "2 eV": 46, "3 eV": 22, "5 eV": 7.3}, "plasmonic_quality_−ε1/ε2_at_633_nm": 0.1, "colour_CIELAB": {"L*": 86, "a*": -1, "b*": 1, "C*": 1}, "sunlight_absorbed_by_an_opaque_piece_percent": 32, "daylight_through_a_10_nm_film_percent": 9, "width_of_hyperbolic_range_eV": 0.0, "absorption_of_a_small_sphere_in_water_um2_per_um3": {"400 to 700 nm": 7.8, "700 to 1350 nm": 2.7}, "mean_interband_ε2_from_800_to_2500_nm": 68}, "ground_state": {"method": "r²SCAN", "program": "dft", "energy_above_hull_meV_per_atom": 95, "magnetic_order": "none"}, "notes_on_the_results": {"notes": ["The free electrons' plasma energy is 2.91 eV (3.4 along b, 2.9 at 24° from c and 2.3 at 43° from a). The plasmon is given for light polarised in the direction in which the crystal conducts best. That polarisation's ε₁ first rises through zero at 0.52 eV, but with an ε₂ of 102 that is too damped to count as a plasmon. The lowest zero that is sharp, or has little loss, is the plasmon at 21.59 eV.", "For light polarised in the direction in which the crystal conducts best, the ε₂ of the transitions between bands is already over 1 at 0.3 eV, the lowest energy that is looked at, so no onset is given. A clear window, in which it stays under 1 just above the plasmon, is looked for only where the plasmon lies under 5 eV.", "At 633 nm, depending on the polarisation, the reflectance runs from 65 to 71%, a contrast of 7 points by the unrounded values.", "The absorption of a small sphere of it in water has no strong, clear peak between 0.5 and 5 eV, but rises to 71 μm² per μm³ by 5 eV. The sphere's plasmon needs ε₁ near −3.5 and a small ε₂.", "From 0.3 eV, the lowest energy that is looked at, to 1.11 eV, ε₁ is negative for one polarisation and positive for another, and that is the widest of several such stretches. But to count as hyperbolic it has to be larger in size than ε₂ in both, and no such range is 0.05 eV wide. Within that stretch it comes nearest at 0.38 eV, where ε is −31 + 135i along b and 37 + 162i at 11° from a."]}, "run_times": {"this_property": ["r²SCAN single point with independent-particle optics (9 atoms, 560 k-points, 140-point k-mesh for the optics, 161 bands, k·p interpolation between the k-points): 3.2 min on 4 vCPUs (Intel Xeon)."]}}